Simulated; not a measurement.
{"film": "amorphous In–Ga–Zn oxide (In:Ga:Zn = 3:2:1)", "defect": "an oxygen vacancy", "method": "Plane-wave PAW DFT in VASP 6.6.1, with the potentials In_d, Ga_d_GW, Zn, O and H, at 450 eV, in a periodic amorphous cell of about 72 metal atoms, made self-consistent at the one k-point (¼, ¼, ¼). Each run begins with a rough one in PBEsol, which in a charged cell gives a BRMIX warning, as it starts from neutral atoms. Every run is a single point at a structure that r²SCAN relaxed in our DFT code, in a cell that a learned potential had quenched. A defect's structure is a minimum from a search about one site. It needn't be the lowest there, nor its charge the stable one. The cell has one defect for about 100 O, and a uniform background cancels any charge. Its O are matched to the perfect film's by the least movement, which also names any vacant site, and a distance from the defect is from the nearest of that site and its H. r²SCAN and LAK are meta-GGAs, and HSE06 is a screened hybrid. A quadrupole coupling, as NMR sees it, is C_Q = eQV_zz/h, where V_zz is the largest principal value in size of the electric field gradient at the nucleus, with the atoms at rest and no spin. η is that tensor's asymmetry, from 0 to 1, and near 1 the sign of C_Q means little. Q is 2.85783 for ²H, −25.58 for ¹⁷O, 772 for ¹¹⁵In, 107 for ⁷¹Ga and 122 for ⁶⁷Zn, in mb (Pyykkö, Mol. Phys. 116, 1328, 2018), the last good to 8%. The cores are frozen, so their polarisation is left out. The atoms described are any H, any hydroxyl's O, the nearest metal to any H on metal and, where electrons are trapped, the nearby metal or pair of metals whose spheres gain most s electrons in r²SCAN. Beside an H, those must also match the metals that hold the electrons in our DFT code. If that leaves no O or no metal, the most changed one is added, which is that within 4 Å whose 1s level the defect moves most, up or down. In, Ga and Zn count as bonded to O within 2.65, 2.35 and 2.5 Å, and to H within 2.45, 2.2 and 2.25, and H to O within 1.3.", "film's_making": "The film is modelled by 8 cubic, periodic and stoichiometric cells of 174 atoms, with no surface and no hydrogen of their own. A learned potential cooled each from a melt, at 10 K/ps from 1,900 to 700 K, at no pressure. r²SCAN relaxed the cells to zero pressure, though a cube keeps a shear stress of about 1 GPa, and aged them: it put a vacancy (neutral, and +2) or a proton at each O, or a hydride beside each metal atom, relaxed, undid that and relaxed again, and kept any form that was over 0.04 eV lower with no O–O or metal–metal bond. A wider search can still find lower ones. A sputtered or ALD film isn't made so, and its structure may differ.", "known_errors": "Against PySCF's r²SCAN with all electrons in 11 small molecules, the gradients at In, Ga and Zn were on average 10 to 12% too small with the usual potentials, and 2 to 4% with semicore ones, which free the next s and p shells. With either they were about 4% too small at O, and 3% too large at H. In four cells of amorphous InGaZnO₄, semicore potentials raised In's by 10%, Ga's by 9% and Zn's by 4%. No value here is corrected for that. In five defects' cells with the usual potentials, a cutoff of 600 eV or four k-points moved an element's in r²SCAN by under 1% on average. No larger cell was tried, and no second code has repeated a film.", "lab_check": "Against seven measured couplings of Zn, Ga and O in crystalline oxides and hydroxides, r²SCAN's median miss was 20%, which misses our bar of 15%, LAK's 20% and HSE06's 18%. r²SCAN's were 20 to 26% too small at three Ga, 43% at the one Zn, and up to 17% too large at three O. With semicore potentials, which we tried afterwards, its median miss was 18%. We found none at In or H, or in a film.", "series": "Quadrupole couplings: oxygen vacancies in amorphous In–Ga–Zn oxide (In:Ga:Zn = 3:2:1)", "cell": {"name": "cell 2, site 113, from a later search", "atoms_with_no_defect": "In36 Ga24 Zn12 O102", "side_Å": 13.08, "film's_density_g/cm³": 6.15}, "charge": "+2", "metals_about_the_vacant_site_in_the_perfect_film": "In2GaZn", "atoms_within_4_Å_of_the_defect_or_described_below,_by_their_numbers_in_this_cell,_xyz_in_Å": "the vacant site: 0.00 0.00 0.00; O 114: -0.17 -0.25 -1.71; In 2: 1.20 -1.69 -0.88; In 4: -2.10 -0.61 0.58; O 96: 0.54 2.24 0.02; Ga 48: 0.38 1.50 -1.73; Zn 71: 1.42 1.17 1.54; O 104: -0.71 -2.27 0.33; O 123: 2.43 0.03 0.40; O 130: -1.64 -0.21 2.59; O 98: -2.89 -0.12 -1.24; O 90: 2.13 1.17 -2.28; O 168: 1.93 -2.83 0.74; Ga 36: -0.99 3.41 0.45; Ga 56: 3.32 0.98 -0.94; In 19: -1.82 -0.64 -3.06; O 128: -2.43 2.66 -0.38; O 83: 1.25 -1.43 3.17; O 111: 0.86 1.67 3.21; In 30: 0.35 -3.07 2.09; O 134: -0.67 2.57 -2.77; O 146: 0.38 -3.24 -2.03; O 165: 2.82 -1.51 -2.23; Ga 53: -1.16 -3.57 -1.05", "about_this_form": ["A wider search in r²SCAN has since found a lower form at this site and charge.", "The film doesn't go back once this defect is undone, so its changes include a lasting rearrangement."], "nuclei": [{"nucleus": "¹⁷O of atom 123", "is": "the most changed O within 4 Å", "neighbours_(and_how_many_O_each_metal_has)": "Ga at 1.87 Å (4 O), Zn at 1.91 Å (3 O), In at 2.18 Å (5 O), In at 2.48 Å (6 O)", "from_the_defect_Å": 2.47, "in_the_perfect_film": "Ga at 1.82 Å (4 O), Zn at 1.97 Å (4 O), In at 2.07 Å (5 O)", "moved_from_there_Å": 0.3, "in_the_perfect_film_in_r²SCAN": {"C_Q_MHz": 3.74, "η": 0.68}, "C_Q_MHz": {"r²SCAN": -1.97, "LAK": -1.94, "HSE06": -2.01}, "η": {"r²SCAN": 0.25, "LAK": 0.19, "HSE06": 0.29}}, {"nucleus": "⁶⁷Zn of atom 71", "is": "the most changed metal within 4 Å", "neighbours": "O at 1.83, 1.91 and 2.05 Å; nearest metal Ga at 3.13 Å", "from_the_defect_Å": 2.4, "in_the_perfect_film": "O at 1.89, 1.97, 2.00 and 2.05 Å; nearest metal Ga at 3.00 Å", "moved_from_there_Å": 0.41, "in_the_perfect_film_in_r²SCAN": {"C_Q_MHz": -26.9, "η": 0.83}, "C_Q_MHz": {"r²SCAN": 48.4, "LAK": 49.2, "HSE06": 49.1}, "η": {"r²SCAN": 0.87, "LAK": 0.85, "HSE06": 0.93}}], "other_atoms_within_4_Å": {"columns": "the atom (and its neighbours), its distance from the defect in Å, C_Q in MHz in the perfect film in r²SCAN, the same here in r²SCAN, LAK and HSE06, and η here in r²SCAN", "rows": ["O 114 (In2Ga, was In2Ga2) 1.74 -2.40 4.88 4.61 5.11 0.18", "In 2 (6 O) 2.25 211 112 110 118 0.79", "In 4 (5 O, was 6 O) 2.26 283 -290 -288 -311 0.33", "O 96 (Ga2Zn2) 2.31 2.59 -1.93 -1.83 -2.01 0.83", "Ga 48 (4 O, was 5 O) 2.32 -7.3 -14.3 -14.3 -14.9 0.79", "O 104 (In3Ga) 2.40 -2.69 -2.71 -2.69 2.71 0.96", "O 130 (In2GaZn) 3.08 1.81 -3.04 -2.87 -3.19 0.69", "O 98 (In3Zn) 3.15 -2.48 -4.37 -4.13 -4.59 0.42", "O 90 (Ga3) 3.33 4.52 4.94 4.69 5.07 0.34", "O 168 (In2Ga) 3.51 5.25 4.66 4.42 4.85 0.17", "Ga 36 (4 O) 3.58 17.6 25.0 25.2 26.3 0.65", "Ga 56 (4 O) 3.59 18.8 -16.4 -16.4 -16.9 0.90", "In 19 (6 O) 3.61 268 217 216 226 0.62", "O 128 (Ga2Zn) 3.62 4.64 4.49 4.21 4.63 0.41", "O 83 (In2Ga) 3.70 3.86 3.27 3.07 3.43 0.70", "O 111 (In3Zn) 3.71 3.88 4.20 4.01 4.29 0.27", "In 30 (5 O) 3.73 -245 -263 -262 -276 0.78", "O 134 (In2GaZn) 3.84 -3.70 -3.30 -3.19 -3.39 0.61", "O 146 (In2Ga, was In3Ga) 3.84 2.27 3.86 3.56 4.07 0.69", "O 165 (InGa2) 3.90 -4.62 4.56 4.30 4.73 0.85", "Ga 53 (4 O) 3.90 23.5 19.4 19.5 20.0 0.60"]}, "run_times": ["r²SCAN ground state, with core levels and field gradients, in VASP, 2 runs (173 to 174 atoms): 671 to 763 s each on 16 vCPUs (AMD EPYC, Intel Xeon).", "LAK ground state, with core levels and field gradients, in VASP (173 atoms): 882 s on 16 vCPUs (Intel Xeon).", "HSE06 ground state, with core levels and field gradients, in VASP (173 atoms): 3,790 s on 16 vCPUs (AMD EPYC)."]}